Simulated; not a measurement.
{"formula": "Hf2N", "space_group": "I4_1/amd", "property": "optical response and colour of a metal", "method": {"name": "r²SCAN", "program": "dft", "known_error": "In our tests on 21 metals, its reflectance near 633 nm missed the measured one by 4 percentage points in the median, but by 19 to 28 in copper, TiN and AuAl₂, and in an earlier test by 38 in VN."}, "notes": ["The spectrum is that of independent particles, without local fields or spin–orbit coupling. The free electrons' damping isn't calculated, but taken as 0.1 eV. The transitions between bands are smeared by 0.1 eV, and their lifetimes, which would smooth peaks and dips, are left out.", "A reflectance is a flat surface's at normal incidence, and the colour is that of its mirror reflection in daylight. They and ε are means over polarisations. The film is free-standing and has that mean ε, and the sunlight is AM1.5G. The sphere is far smaller than the wavelength, and a value for a range is a mean over photon energy.", "The lowest plasmon is taken as the first energy at which ε₁ rises through zero with an ε₂ under 2, or under 5 if that zero is sharp. The strongest peak of energy loss can lie far higher. Over 8 eV ε₁ often grazes zero, so the plasmon can be many eV wide, and another zero could have counted. Its energy hasn't been tested against measurement."], "caution": "The crystal's structure or ground state is in some doubt; see the notes after the results.", "values": {"unscreened_plasma_energy_of_free_electrons_eV": 3.67, "least_unscreened_plasma_energy_over_polarisations_eV": 3.46, "polarisation_of_plasmon_and_onset": "along c", "lowest_plasmon_eV": 8.93, "interband_onset_eV": null, "reflectance_percent": {"450 nm": 52, "550 nm": 49, "633 nm": 55, "650 nm": 56}, "permittivity_at_633_nm": {"ε1": -1.9, "ε2": 19}, "interband_ε2": {"0.5 eV": 27, "0.75 eV": 25, "1 eV": 29, "1.25 eV": 29, "1.5 eV": 24, "2 eV": 18, "3 eV": 12, "5 eV": 5.3}, "plasmonic_quality_−ε1/ε2_at_633_nm": 0.1, "colour_CIELAB": {"L*": 76, "a*": 4, "b*": -1, "C*": 4}, "sunlight_absorbed_by_an_opaque_piece_percent": 45, "daylight_through_a_10_nm_film_percent": 27, "width_of_hyperbolic_range_eV": 0.0, "absorption_of_a_small_sphere_in_water_um2_per_um3": {"400 to 700 nm": 17, "700 to 1350 nm": 5.1}, "mean_interband_ε2_from_800_to_2500_nm": 27}, "structure": {"origin_choice": 2, "cell": {"a": 4.457, "c": 9.388}, "sites": [["Hf", "8e", 0, 0.25, 0.111], ["N", "4a", 0, 0.75, 0.125]], "relaxed_in": "r²SCAN", "starting_structure": "a calculated one from the Alexandria database"}, "ground_state": {"method": "r²SCAN", "program": "dft", "energy_above_hull_meV_per_atom": 40, "magnetic_order": "none"}, "notes_on_the_results": {"notes": ["The free electrons' plasma energy is 3.67 eV (3.5 across c and 4.0 along c). The plasmon is given for light polarised along c, where the crystal conducts best. That polarisation's ε₁ first rises through zero at 0.82 eV, but with an ε₂ of 29 that is too damped to count as a plasmon. The lowest zero that is sharp, or has little loss, is the plasmon at 8.93 eV.", "Up to 8 eV, the mean ε₂ of the transitions between bands has local peaks of 30 at 1.1 eV and 7.8 at 6.9 eV. For light polarised along c, the ε₂ of the transitions between bands is already over 1 at 0.3 eV, the lowest energy that is looked at, so no onset is given. A clear window, in which it stays under 1 just above the plasmon, is looked for only where the plasmon lies under 5 eV.", "At 633 nm, depending on the polarisation, it reflects 54% across c and 57% along c, a contrast of 3 points.", "Between 0.5 and 5 eV, a small sphere of it in water absorbs with its most prominent peak at 4.84 eV, where its cross-section for each volume is 67 μm² per μm³ and ε is −0.55 + 6.1i for the polarisation that absorbs most. The sphere's plasmon needs ε₁ near −3.5 and a small ε₂.", "From 2.11 eV to 2.71 eV, ε₁ is negative for one polarisation and positive for another, and that is the widest of several such stretches. But to count as hyperbolic it has to be larger in size than ε₂ in both, and no such range is 0.05 eV wide. Within that stretch it comes nearest at 2.55 eV, where ε is 1.9 + 16i across c and −2.3 + 18i along c.", "The remaining notes are on the crystal's structure and ground state.", "Another structure of this formula, one from OQMD in space group Pnnm, lies 34 meV per atom below the crystal."]}, "run_times": {"this_property": ["r²SCAN single point with independent-particle optics (6 atoms, 600 k-points, 49 empty bands, k·p interpolation between the k-points): 9.2 min on 4 vCPUs (AMD EPYC)."]}}